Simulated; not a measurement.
{"formula": "Ti3PtBe8", "space_group": "R3m", "property": "electric field gradients and quadrupole couplings", "method": {"name": "r²SCAN", "program": "dft", "known_error": "These runs use the DFT code's usual PAW data, as the ground state did."}, "notes": ["The gradients are for atoms at rest. Vzz is the tensor's principal value of largest size. A coupling is the size of eQVzz/h, for the isotope's tabulated quadrupole moment Q (Stone, IAEA, INDC(NDS)-0833, 2021). A site's number counts its element's sites in the structure's order.", "Spin–orbit coupling is left out, which can move the gradients at and beside Pt. In our tests it moved some heavy elements' by next to nothing, and Bi's in Bi₂Se₃ by over half.", "We haven't compared a gradient at Pt with measurement, so the known error doesn't cover it.", "The gradients are those of the magnetic state, whose order, uneven filling of the orbitals or slight distortion can give a site a gradient or an asymmetry that the structure's symmetry forbids. Where it makes a site's atoms differ, the largest is given. An NQR line leaves out the hyperfine field of that order, which would split it.", "The remaining notes are on the crystal's structure and ground state.", "r²SCAN can give a metal moments that are too large, or that the real one lacks, and can choose the wrong order."], "caution": "The crystal's structure or ground state is in some doubt; see the notes after the results.", "structure": {"cell": {"a": 4.46, "c": 22.101}, "sites": [["Ti", "3a", 0, 0, 0], ["Ti", "3a", 0, 0, 0.1252], ["Ti", "3a", 0, 0, 0.5013], ["Pt", "3a", 0, 0, 0.6245], ["Be", "3a", 0, 0, 0.3129], ["Be", "3a", 0, 0, 0.8141], ["Be", "9b", 0.1649, 0.8351, 0.3951], ["Be", "9b", 0.165, 0.835, 0.8975]], "relaxed_in": "r²SCAN", "starting_structure": "a calculated one from the Alexandria database"}, "values": {"sites": {"Ti1": {"Vzz_1e21_V_per_m2": -2.25, "asymmetry": 0.0, "isotope": "49Ti", "quadrupole_coupling_size_MHz": 13.5, "highest_NQR_line_MHz": 2.89}, "Ti2": {"Vzz_1e21_V_per_m2": -0.96, "asymmetry": 0.0, "isotope": "49Ti", "quadrupole_coupling_size_MHz": 5.73, "highest_NQR_line_MHz": 1.23}, "Ti3": {"Vzz_1e21_V_per_m2": -0.16, "asymmetry": 0.0, "isotope": "49Ti", "quadrupole_coupling_size_MHz": 0.929, "highest_NQR_line_MHz": 0.199}, "Pt": {"Vzz_1e21_V_per_m2": -0.87, "asymmetry": 0.0, "Vzz_axis": "along c (towards a neighbouring Ti)"}, "Be1": {"Vzz_1e21_V_per_m2": -0.29, "asymmetry": 0.0, "isotope": "9Be", "quadrupole_coupling_size_MHz": 0.372, "highest_NQR_line_MHz": 0.186}, "Be2": {"Vzz_1e21_V_per_m2": 0.25, "asymmetry": 0.0, "isotope": "9Be", "quadrupole_coupling_size_MHz": 0.323, "highest_NQR_line_MHz": 0.161}, "Be3": {"Vzz_1e21_V_per_m2": -0.23, "asymmetry": 0.68, "isotope": "9Be", "quadrupole_coupling_size_MHz": 0.294, "highest_NQR_line_MHz": 0.158}, "Be4": {"Vzz_1e21_V_per_m2": 0.24, "asymmetry": 0.67, "isotope": "9Be", "quadrupole_coupling_size_MHz": 0.309, "highest_NQR_line_MHz": 0.166}}}, "ground_state": {"method": "r²SCAN", "program": "dft", "energy_above_hull_meV_per_atom": 0, "magnetic_order": "antiferromagnetic", "kind_of_order_is_decided_in_this_method": false}, "notes_on_the_results": {"notes": ["By Löwdin's projections in the DFT code, Pt's d orbitals hold 8.68 electrons, and dxy + dx²−y² − (dxz + dyz)/2 − dz² is −0.02, with z along the axis of Vzz. These counts move charge from anions to cations, so they compare only between sites with like neighbours, and to about 0.03 electron. A positive imbalance makes Vzz more positive, but uneven p orbitals, which aren't counted, often outweigh it.", "The gradient at Pt is what is left of large parts that cancel.", "At Ti1, Ti2, Ti3, Be1, Be2, Be3 and Be4, a coarser mesh of k-points may change the gradient by up to a quarter, or by 0.04 × 10²¹ V/m² where it is small.", "The remaining notes are on the crystal's structure and ground state.", "The magnetic order is undecided, since the lowest states are too close to rank with confidence."]}, "run_times": {"this_property": ["r²SCAN single point with electric field gradients (24 atoms, 784 k-points, spin-polarised): 81 s on 16 vCPUs (Intel Xeon).", "r²SCAN single point with electric field gradients on a coarser k-mesh as a check (24 atoms, 432 k-points, spin-polarised): 3.3 min on 4 vCPUs (Intel Xeon).", "r²SCAN single point (24 atoms, 432 k-points, spin-polarised): 56 s on 16 vCPUs (Intel Xeon).", "Together these used 50 vCPU-minutes."]}}